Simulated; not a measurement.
{"formula": "BaMg2CoGa", "space_group": "P4/mmm", "property": "orbital make-up of the electronic states", "method": {"name": "r²SCAN, with Löwdin's projections of the states", "program": "our DFT code", "known_error": "In our tests on 61 crystals, our DFT code and VASP agreed within 0.05 eV on a centre and 1 point on a share nine times in ten, but another choice of orbitals often changes a share by 10 to 60% of itself, and typically moves a centre by 0.1 eV, or by 0.3 for an early metal's d and 0.7 for a metal's p."}, "notes": ["Our DFT code projects the states on free atoms' orbitals, made orthogonal by Löwdin's method, and our own script averages over energy, so counts and shares are approximate.", "A shell's centre is the mean energy of the middle 80% of its filled states, over all its element's atoms, and its marks are the means around their 10% and 90% points. Its count includes its share of the bonds, so a formally empty shell has one too.", "Energies are from the Fermi level, and states are counted down to −12 eV, or −17 for Ba 5p, Ga 4s and Ga 4p. A shell may have gaps between its marks, so its centre is a mean and needn't be a level. Weight in a distant band can pull a mark far out, and the centre too.", "Densities of states are of both spins, and are converged to about 5%, except beside narrow peaks and in dips. Those at the Fermi level are averaged over about 0.1 eV, so beside a steep edge they take in its tail.", "The rest of the states lies in shells that aren't named, such as most elements' outer s, or in no orbital, as between the atoms. Most metals' empty p shells aren't projected on, so their neighbours' counts and shares take in part of that weight.", "The empty d shell of Ba is projected on for the shares, and not for the counts.", "The d shell of Ba is wide enough to take in part of the neighbours' states, so its weight at the Fermi level can be too high.", "These states are calculated without spin–orbit coupling, which would split Ba 5p.", "The remaining notes are on the crystal's structure and ground state.", "r²SCAN puts the magnetic metals Cr, Fe and Co too low in energy beside many of their compounds, so one that has been made can seem unstable, most of all where that element is among its competing phases."], "caution": "The crystal's structure or ground state is in some doubt; see the notes after the results.", "structure": {"cell": {"a": 5.005, "c": 4.737}, "sites": [["Ba", "1a", 0, 0, 0], ["Mg", "2e", 0, 0.5, 0.5], ["Co", "1d", 0.5, 0.5, 0.5], ["Ga", "1c", 0.5, 0.5, 0]], "relaxed_in": "r²SCAN", "starting_structure": "a calculated one from the Alexandria database"}, "values": {"filled_shells": {"Ba 5p": {"electrons_per_atom": 6.0, "centre_eV": -13.92, "lower_mark_eV": -14.0, "upper_mark_eV": -13.8}, "Co 3d": {"electrons_per_atom": 8.1, "centre_eV": -1.78, "lower_mark_eV": -2.6, "upper_mark_eV": -0.8}, "Ga 4s": {"electrons_per_atom": 1.6, "centre_eV": -5.92, "lower_mark_eV": -7.0, "upper_mark_eV": -3.1}, "Ga 4p": {"electrons_per_atom": 3.1, "centre_eV": -1.9, "lower_mark_eV": -4.2, "upper_mark_eV": -0.6}}, "states_at_the_fermi_level_per_eV_per_atom": 0.3, "mean_states_per_eV_per_atom_in_ranges_from_the_fermi_level": {"−1.5 to 0 eV": 0.89, "−0.3 to 0 eV": 0.4, "0 to 0.3 eV": 0.28, "0 to 1.5 eV": 0.48}, "shares_at_the_fermi_level_percent": {"Ba 5d": 48, "Co 3d": 20, "Ga 4p": 14, "Ga 4s": 1, "the rest": 17}, "states_at_the_fermi_level_per_eV_per_atom_of_its_element": {"Ba 5d": 0.73, "Co 3d": 0.3, "Ga 4s": 0.008, "Ga 4p": 0.21}}, "ground_state": {"method": "r²SCAN", "program": "our DFT code", "energy_above_hull_meV_per_atom": 140, "magnetic_order": "antiferromagnetic"}, "notes_on_the_results": {"notes": ["Within 1.5 eV of the Fermi level the density of states, per eV and atom and averaged over about 0.1 eV, is highest (1.47) at −1.10 eV. It stays above half of that from −1.58 to −0.68 eV, which reaches beyond those 1.5 eV. Within 1.5 eV of the Fermi level it is lowest (0.23) at +0.85 eV.", "The remaining notes are on the crystal's structure and ground state.", "Only some starts reach its moments, and DFT often gives such a metal moments that the real one lacks, so this one's may not be real."]}, "run_times": {"this_property": ["Our DFT code, r²SCAN single point with density of states, 2 runs (10 atoms, 7×7×7 k-mesh, 13×13×13 k-mesh for the density of states, spin-polarised): 32 to 33 s each on 16 vCPUs (AMD EPYC).", "Of these, the runs added for the analysis of the shells (methods run: r²SCAN) used 8.5 vCPU-minutes.", "Of these, the runs added for the analysis of the Fermi level (methods run: r²SCAN) used 8.8 vCPU-minutes.", "A calculation may also rest on runs that weren't added for it."]}}